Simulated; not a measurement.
{"material": "amorphous Ta₈₂Al₁₈ oxide", "family": "optical oxide films and glasses", "design": {"base": "Ta", "second": "Al", "second_percent": 18, "third": null, "third_percent": 0, "fourth": null, "fourth_percent": 0}, "nominal_atomic_percent": {"Al": 5.42, "O": 69.88, "Ta": 24.7}, "method": "One cell of this glass, which learned potentials quenched from the melt and DFT then relaxed. One cell's values scatter about the glass's. Springs kept the hot anions from pairing. So fast a quench leaves more disorder than a real glass has, and the composition may really crystallise or unmix. VASP then calculated the cells in r²SCAN+rVV10 at one k-point, without spin. A cell counts as relaxed if no force is over 0.15 eV/Å. A learned potential proposes how the ions follow a strain or a field, and directions in which it slides are pinned. That can leave one cell's modulus a fifth too high. The moduli are Voigt's averages, an upper bound. Neighbours are counted within 1.32 times the cation's usual distance to its three nearest anions, and their means are over the cations. The mean bond length averages each kind of bond's median. The formation energy is from the elements' crystals and molecules, whose runs had their own cutoff and k-meshes, with no correction. The electrons' responses are plain r²SCAN's. The spectrum is of independent electrons on a finer mesh, with the empty bands raised by HSE06's shift. Tauc's line is fitted where α is 30,000 to 200,000 per cm, and no gap is given where it ends well below the cells' lowest transitions. The index is at 633 nm, from ε∞ in a finite field, with that spectrum's dispersion.", "check_against_measurements": {"summary": "Against measurements on dense films and bulk glasses of oxides and oxynitrides, this method's mean error, and its root-mean-square error in a change, were: density 1% low and 5% (45 cases); Young's modulus 18% low and 21% (29 cases); index 1% high and 3% (34 cases); dielectric constant κ 3% low and 37% (76 cases); Tauc gap 13% low and 23% (31 cases, and 1 with no value). Over amorphous materials of all sorts, they were 1% high and 2% for 50 bond lengths, and 1% high and 13% for 53 coordination numbers. No formation energy or thermal conductivity was compared.", "properties": {"density": {"bar": "met", "least_change_taken_as_resolved": "12%"}, "Young's modulus": {"bar": "missed, with an error in a change of 21% (23% among films), against a bar of 11% and 64% for predicting no change", "least_change_taken_as_resolved": "26%"}, "refractive index": {"bar": "missed, with an error in a change of 4.1% among films, against a bar of 3.5% and 19% for predicting no change", "least_change_taken_as_resolved": "7%"}, "dielectric constant κ": {"bar": "missed, with an error in a change of 37% (45% among films), against a bar of 15% and 90% for predicting no change", "least_change_taken_as_resolved": "57%"}, "Tauc gap": {"bar": "missed, with an error in a change of 23%, against a bar of 9% and 39% for predicting no change", "least_change_taken_as_resolved": "26%"}, "mean bond length": {"bar": "missed, with an error in a change of 2.7% among films, against a bar of 2% and 22% for predicting no change", "least_change_taken_as_resolved": "4%"}, "mean coordination number": {"bar": "missed, with an error in a change of 13% (15% among films), against a bar of 10% and 69% for predicting no change", "least_change_taken_as_resolved": "17%"}}}, "atoms_in_the_cell": {"Al": 6, "O": 69, "Ta": 24}, "density_g_per_cm3": 7.265, "youngs_modulus_gpa": 100.585, "mean_coordination": 5.433, "mean_bond_length_angstrom": 1.938, "formation_energy_ev_per_atom": -3.035, "static_dielectric_constant": 18.468, "refractive_index": 2.078, "tauc_gap_ev": 4.568, "bulk_modulus_gpa": 76.409, "shear_modulus_gpa": 39.273, "electronic_dielectric_constant": 4.149, "hse06_gap_between_levels_at_gamma_ev": 4.461, "failures": [], "structure_from_the_learned_potential": {"cubic_cell_side_angstrom": 10.967, "positions_angstrom": {"Al": [[5.111, 4.298, 9.177], [8.349, 9.884, 5.014], [4.276, 6.66, 0.201], [0.854, 8.307, 2.513], [5.948, 6.638, 8.481], [4.51, 10.698, 3.193]], "O": [[2.593, 10.506, 10.563], [2.758, 5.832, 10.954], [10.009, 1.279, 8.248], [5.351, 0.29, 10.882], [7.629, 3.579, 5.51], [2.512, 7.844, 9.259], [7.083, 7.008, 6.994], [2.792, 2.092, 10.877], [6.858, 8.02, 9.198], [6.092, 0.472, 3.079], [1.009, 5.88, 8.56], [9.574, 6.989, 8.31], [9.623, 5.111, 2.047], [0.668, 1.251, 2.694], [1.412, 6.689, 2.176], [4.976, 6.426, 1.859], [8.613, 9.874, 8.745], [5.728, 2.765, 9.869], [8.22, 0.68, 4.62], [9.452, 8.713, 6.166], [9.725, 9.555, 0.122], [4.491, 1.277, 7.308], [5.396, 5.857, 10.045], [4.636, 8.372, 10.872], [3.422, 4.892, 3.378], [9.163, 0.114, 2.277], [6.431, 4.868, 8.025], [1.673, 3.689, 1.515], [5.918, 2.587, 1.763], [6.129, 6.555, 4.546], [0.18, 4.531, 3.927], [10.404, 4.245, 6.715], [0.328, 9.954, 8.766], [1.478, 9.777, 1.803], [0.674, 3.514, 9.179], [2.473, 5.306, 6.178], [5.087, 4.653, 5.98], [5.7, 10.28, 8.554], [10.509, 2.135, 5.428], [8.885, 2.726, 3.466], [3.106, 10.198, 7.577], [3.387, 4.142, 9.005], [8.696, 5.719, 5.165], [0.313, 5.084, 0.03], [3.756, 10.89, 4.75], [7.18, 9.613, 0.678], [9.097, 3.903, 8.932], [4.175, 3.935, 0.731], [7.22, 9.925, 6.414], [9.047, 6.164, 10.563], [2.84, 2.456, 5.23], [1.273, 10.738, 5.893], [10.138, 10.275, 4.501], [1.734, 1.797, 7.412], [4.893, 8.97, 3.01], [7.63, 3.991, 0.128], [10.098, 8.205, 2.362], [1.186, 8.395, 4.219], [6.038, 1.394, 5.486], [3.622, 0.76, 1.95], [5.197, 3.262, 3.952], [0.28, 0.824, 10.915], [8.517, 1.279, 10.44], [4.335, 6.799, 7.725], [7.539, 7.321, 1.659], [6.885, 4.898, 2.53], [7.644, 8.95, 3.604], [1.481, 8.025, 6.827], [7.333, 1.784, 7.986]], "Ta": [[3.534, 4.151, 5.089], [0.423, 9.159, 5.657], [7.755, 2.735, 9.643], [9.606, 4.072, 4.992], [2.464, 6.618, 7.628], [5.956, 9.482, 10.267], [0.596, 5.06, 2.112], [10.065, 1.143, 3.785], [2.201, 4.1, 10.534], [6.873, 5.308, 5.973], [8.762, 9.354, 1.774], [1.718, 0.523, 1.158], [8.119, 5.524, 1.131], [6.834, 1.925, 3.922], [5.065, 4.378, 2.361], [10.297, 5.372, 9.339], [6.258, 0.509, 7.192], [4.651, 1.878, 0.509], [0.122, 2.593, 7.585], [3.01, 0.737, 6.251], [2.156, 9.623, 9.027], [9.928, 10.914, 9.798], [6.168, 7.644, 3.049], [8.387, 8.29, 7.763]]}}, "structure_relaxed_by_dft": {"cubic_cell_side_angstrom": 10.863, "positions_angstrom": {"Al": [[4.981, 4.373, 9.091], [8.35, 9.724, 4.954], [3.97, 6.839, 0.004], [0.822, 8.185, 2.66], [5.905, 6.645, 8.389], [4.527, 10.626, 3.148]], "O": [[2.45, 10.241, 10.472], [2.558, 5.763, 0.112], [10.044, 1.131, 8.166], [5.38, 0.39, 10.53], [7.538, 3.557, 5.485], [2.911, 7.571, 9.346], [6.982, 7.024, 6.886], [2.719, 2.049, 10.584], [6.881, 7.876, 9.199], [6.061, 0.598, 3.008], [0.987, 5.98, 8.648], [9.413, 6.866, 8.137], [9.505, 5.118, 2.121], [0.743, 1.208, 2.747], [1.364, 6.601, 2.202], [4.762, 6.45, 1.718], [8.387, 9.825, 8.79], [5.608, 2.819, 9.646], [8.176, 0.645, 4.631], [9.442, 8.591, 6.141], [9.707, 9.359, 0.167], [4.475, 1.256, 7.32], [5.196, 5.944, 9.905], [4.703, 8.476, 0.046], [3.301, 4.767, 3.189], [9.14, 0.13, 2.293], [6.381, 4.902, 7.973], [1.614, 3.509, 1.459], [5.775, 2.678, 1.576], [5.897, 6.466, 4.535], [0.214, 4.431, 3.921], [10.289, 4.318, 6.711], [0.298, 9.655, 8.734], [1.48, 9.632, 1.931], [0.651, 3.538, 9.001], [2.436, 5.214, 6.025], [5.0, 4.411, 6.029], [5.587, 9.971, 8.335], [10.38, 2.156, 5.465], [8.806, 2.713, 3.476], [3.06, 10.12, 7.626], [3.245, 4.507, 8.71], [8.541, 5.722, 5.099], [0.193, 4.887, 0.061], [3.794, 10.75, 4.735], [7.172, 9.753, 0.707], [8.971, 3.784, 8.802], [4.058, 3.925, 0.472], [7.245, 9.755, 6.364], [9.017, 6.177, 10.433], [2.868, 2.356, 5.059], [1.291, 10.62, 5.91], [10.138, 10.15, 4.522], [1.798, 1.921, 7.269], [4.876, 8.899, 2.956], [7.52, 4.027, 0.128], [9.974, 8.085, 2.488], [1.216, 8.171, 4.362], [5.977, 1.387, 5.466], [3.628, 0.723, 1.841], [5.238, 3.365, 3.812], [0.262, 0.809, 0.014], [8.485, 1.288, 10.38], [4.398, 6.76, 7.444], [7.446, 7.376, 1.532], [6.709, 5.124, 2.451], [7.562, 8.819, 3.588], [1.614, 7.919, 7.04], [7.301, 1.657, 7.959]], "Ta": [[3.54, 4.04, 4.925], [0.51, 8.967, 5.813], [7.636, 2.701, 9.579], [9.492, 4.104, 4.976], [2.616, 6.257, 7.617], [6.025, 9.448, 10.141], [0.591, 4.955, 2.101], [10.016, 1.083, 3.784], [2.052, 4.068, 10.435], [6.71, 5.288, 5.93], [8.686, 9.251, 1.79], [1.714, 0.439, 1.182], [8.078, 5.562, 1.078], [6.843, 1.965, 3.964], [4.937, 4.428, 2.153], [10.176, 5.313, 9.151], [6.209, 0.43, 7.132], [4.552, 1.878, 0.352], [0.1, 2.533, 7.419], [3.007, 0.702, 6.235], [2.152, 9.263, 8.948], [9.857, 10.763, 9.747], [6.048, 7.488, 2.95], [8.264, 8.261, 7.69]]}}, "run_times": ["melt and quench on the learned potential PET-MAD-S 1.6 (with VASP's single points, to correct its pressure), 5 runs (99 to 100 atoms): 6,946 to 9,806 s each on 4 vCPUs (AMD EPYC).", "r²SCAN+rVV10 relaxation in VASP, 6 runs (99 to 100 atoms): 428 to 1,641 s each on 16 vCPUs (AMD EPYC, Intel Xeon).", "r²SCAN response to a field in VASP, 4 runs (99 to 100 atoms): 1,171 to 2,159 s each on 16 vCPUs (AMD EPYC, Intel Xeon).", "r²SCAN+rVV10 force constants in VASP, 4 runs (99 to 100 atoms): 468 to 894 s each on 16 vCPUs (AMD EPYC, Intel Xeon).", "r²SCAN+rVV10 elastic constants in VASP, 6 runs (99 to 100 atoms): 626 to 1,293 s each on 16 vCPUs (AMD EPYC, Intel Xeon).", "HSE06 levels in VASP, 4 runs (99 to 100 atoms): 209 to 467 s each on 16 vCPUs (AMD EPYC).", "r²SCAN optical spectrum in VASP, 4 runs (99 to 100 atoms): 417 to 936 s each on 16 vCPUs (AMD EPYC, Intel Xeon).", "melt and quench on the learned potential PET-MAD-S 1.6 (99 atoms): 3,576 s on 4 vCPUs (Intel Xeon)."]}